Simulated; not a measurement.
{"series": "decomposition of an adsorbed fragment, as the reaction changes (crystal: Si₀.₅Ge₀.₅; face: (001)-2×1; cover of the other sites: none; strain: that of growth on Si; bridging the two atoms of one dimer (Si and Si))", "what_changes": "the reaction", "about": "These values are gathered from the members' own records, and the series may have further members that aren't given here. A pair of members is compared in the methods that have both. The methods disagree on it if two put it in opposite orders, each by more than any stated margin, and it's otherwise too close to tell if one is within that margin. Signs are counted likewise. A percentage is null where the mean size is within the margin. Agreement between methods doesn't show that they're right.", "quantities": [{"quantity": "the barrier from the lowest earlier minimum on the surface to the saddle, in eV", "methods_and_checks": ["Plane-wave PAW DFT on slabs in the DFT code, with no zero-point terms. A learned potential proposed the structures, r²SCAN+rVV10 converged them, and any other method is a single point on those. This sort of step missed our check against measurements. Against a barrier that we estimated from the measured lifetime of SiH₃ on Si(001) and an assumed prefactor, with zero-point terms added and the lowest of our mechanisms, r²SCAN+rVV10 was 0.34 eV too low (36% of its size). On the same structures the error was 0.34 eV (37%) in HSE06-D3(BJ), 0.53 eV (56%) in rev-vdW-DF2, 0.40 eV (43%) in RPBE. RPBE has no dispersion term, so can put a state that dispersion binds, as it does a large adsorbed molecule, far too high. The methods' agreement is therefore also counted without it."], "members": [{"member": "AsH* → As* + H*", "r²SCAN+rVV10": 0.58, "HSE06-D3(BJ)": 0.76, "rev-vdW-DF2": 0.53, "RPBE": 0.55}, {"member": "BCl* → B* + Cl*", "note": "Its own record lists a doubt. ", "r²SCAN+rVV10": 1.07, "HSE06-D3(BJ)": 1.15, "rev-vdW-DF2": 0.94, "RPBE": 1.09}, {"member": "BH* → B* + H*", "note": "Its own record lists a doubt. ", "r²SCAN+rVV10": 1.6, "HSE06-D3(BJ)": 1.75, "rev-vdW-DF2": 1.44, "RPBE": 1.49}, {"member": "CH₂* → CH* + H*", "note": "Its own record lists a doubt.", "r²SCAN+rVV10": 2.05, "HSE06-D3(BJ)": 2.3, "rev-vdW-DF2": 1.95, "RPBE": 2.01}, {"member": "GaCH₃* → Ga* + CH₃*", "note": "Its own record says why its value may be off, so it's left out here."}, {"member": "GeH₂* → GeH* + H*", "note": "Its own record lists a doubt.", "r²SCAN+rVV10": 0.74, "HSE06-D3(BJ)": 0.88, "rev-vdW-DF2": 0.65, "RPBE": 0.7}, {"member": "NH* → N* + H*", "note": "Its own record lists a doubt.", "r²SCAN+rVV10": 1.99, "HSE06-D3(BJ)": 2.25, "rev-vdW-DF2": 1.76, "RPBE": 1.9}, {"member": "PH* → P* + H*", "r²SCAN+rVV10": 0.83, "HSE06-D3(BJ)": 1.03, "rev-vdW-DF2": 0.78, "RPBE": 0.81}, {"member": "SbH* → Sb* + H*", "note": "Its own record lists a doubt.", "r²SCAN+rVV10": 0.33, "HSE06-D3(BJ)": 0.49, "rev-vdW-DF2": 0.31, "RPBE": 0.32}, {"member": "SiCl₂* → SiCl* + Cl*", "note": "Its own record lists a doubt. ", "r²SCAN+rVV10": 0.55, "HSE06-D3(BJ)": 0.64, "rev-vdW-DF2": 0.35, "RPBE": 0.44}, {"member": "SiHCl* → SiCl* + H*", "r²SCAN+rVV10": 1.18, "HSE06-D3(BJ)": 1.36, "rev-vdW-DF2": 1.07, "RPBE": 1.14}, {"member": "SiHCl* → SiH* + Cl*", "note": "Its own record lists a doubt. ", "r²SCAN+rVV10": 0.66, "HSE06-D3(BJ)": 0.76, "rev-vdW-DF2": 0.47, "RPBE": 0.63}, {"member": "SiH₂* → SiH* + H*", "note": "Its own record lists a doubt.", "r²SCAN+rVV10": 1.05, "HSE06-D3(BJ)": 1.16, "rev-vdW-DF2": 0.98, "RPBE": 1.01}, {"member": "SnH₂* → SnH* + H*", "note": "Its own record lists a doubt. ", "r²SCAN+rVV10": 0.46, "HSE06-D3(BJ)": 0.54, "rev-vdW-DF2": 0.31, "RPBE": 0.4}], "agreement": {"margin": 0.03, "all methods but RPBE": {"on_each_member's_sign": {"agree": 13, "disagree": 0}, "on_each_pair's_order": {"agree": 74, "disagree": 1, "too_close_to_tell": 3}}, "all methods": {"on_each_member's_sign": {"agree": 13, "disagree": 0}, "on_each_pair's_order": {"agree": 74, "disagree": 2, "too_close_to_tell": 2}}, "HSE06-D3(BJ) against r²SCAN+rVV10": {"on_each_member's_sign": {"agree": 13, "disagree": 0}, "on_each_pair's_order": {"agree": 75, "disagree": 0, "too_close_to_tell": 3}, "mean_difference": 0.152, "mean_absolute_difference_as_percent_of_the_mean_size": 15.1, "mean_absolute_difference_in_changes_between_members_as_percent_of_their_mean_size": 11.0}, "rev-vdW-DF2 against r²SCAN+rVV10": {"on_each_member's_sign": {"agree": 13, "disagree": 0}, "on_each_pair's_order": {"agree": 74, "disagree": 1, "too_close_to_tell": 3}, "mean_difference": -0.119, "mean_absolute_difference_as_percent_of_the_mean_size": 11.8, "mean_absolute_difference_in_changes_between_members_as_percent_of_their_mean_size": 11.9}, "RPBE against r²SCAN+rVV10": {"on_each_member's_sign": {"agree": 13, "disagree": 0}, "on_each_pair's_order": {"agree": 76, "disagree": 0, "too_close_to_tell": 2}, "mean_difference": -0.0462, "mean_absolute_difference_as_percent_of_the_mean_size": 4.9, "mean_absolute_difference_in_changes_between_members_as_percent_of_their_mean_size": 6.7}}}, {"quantity": "the largest rise on the whole way from the reactants to the products, any desorption included, in eV", "methods_and_checks": ["Plane-wave PAW DFT on slabs in the DFT code, with no zero-point terms. A learned potential proposed the structures, r²SCAN+rVV10 converged them, and any other method is a single point on those. This sort of step missed our check against measurements. Against a barrier that we estimated from the measured lifetime of SiH₃ on Si(001) and an assumed prefactor, with zero-point terms added and the lowest of our mechanisms, r²SCAN+rVV10 was 0.34 eV too low (36% of its size). On the same structures the error was 0.34 eV (37%) in HSE06-D3(BJ), 0.53 eV (56%) in rev-vdW-DF2, 0.40 eV (43%) in RPBE. RPBE has no dispersion term, so can put a state that dispersion binds, as it does a large adsorbed molecule, far too high. The methods' agreement is therefore also counted without it."], "members": [{"member": "AsH* → As* + H*", "r²SCAN+rVV10": 0.58, "HSE06-D3(BJ)": 0.76, "rev-vdW-DF2": 0.53, "RPBE": 0.55}, {"member": "BCl* → B* + Cl*", "note": "Its own record lists a doubt. ", "r²SCAN+rVV10": 1.07, "HSE06-D3(BJ)": 1.15, "rev-vdW-DF2": 0.94, "RPBE": 1.09}, {"member": "BH* → B* + H*", "note": "Its own record lists a doubt. ", "r²SCAN+rVV10": 1.6, "HSE06-D3(BJ)": 1.75, "rev-vdW-DF2": 1.44, "RPBE": 1.49}, {"member": "CH₂* → CH* + H*", "note": "Its own record lists a doubt.", "r²SCAN+rVV10": 2.05, "HSE06-D3(BJ)": 2.3, "rev-vdW-DF2": 1.95, "RPBE": 2.01}, {"member": "GaCH₃* → Ga* + CH₃*", "note": "Its own record says why its value may be off, so it's left out here."}, {"member": "GeH₂* → GeH* + H*", "note": "Its own record lists a doubt.", "r²SCAN+rVV10": 0.74, "HSE06-D3(BJ)": 0.88, "rev-vdW-DF2": 0.65, "RPBE": 0.7}, {"member": "NH* → N* + H*", "note": "Its own record lists a doubt.", "r²SCAN+rVV10": 1.99, "HSE06-D3(BJ)": 2.25, "rev-vdW-DF2": 1.76, "RPBE": 1.9}, {"member": "PH* → P* + H*", "r²SCAN+rVV10": 0.83, "HSE06-D3(BJ)": 1.03, "rev-vdW-DF2": 0.78, "RPBE": 0.81}, {"member": "SbH* → Sb* + H*", "note": "Its own record lists a doubt.", "r²SCAN+rVV10": 0.33, "HSE06-D3(BJ)": 0.49, "rev-vdW-DF2": 0.31, "RPBE": 0.32}, {"member": "SiCl₂* → SiCl* + Cl*", "note": "Its own record lists a doubt. ", "r²SCAN+rVV10": 0.55, "HSE06-D3(BJ)": 0.64, "rev-vdW-DF2": 0.35, "RPBE": 0.44}, {"member": "SiHCl* → SiCl* + H*", "r²SCAN+rVV10": 1.18, "HSE06-D3(BJ)": 1.36, "rev-vdW-DF2": 1.07, "RPBE": 1.14}, {"member": "SiHCl* → SiH* + Cl*", "note": "Its own record lists a doubt. ", "r²SCAN+rVV10": 0.66, "HSE06-D3(BJ)": 0.76, "rev-vdW-DF2": 0.47, "RPBE": 0.63}, {"member": "SiH₂* → SiH* + H*", "note": "Its own record lists a doubt.", "r²SCAN+rVV10": 1.05, "HSE06-D3(BJ)": 1.16, "rev-vdW-DF2": 0.98, "RPBE": 1.01}, {"member": "SnH₂* → SnH* + H*", "note": "Its own record lists a doubt. ", "r²SCAN+rVV10": 0.46, "HSE06-D3(BJ)": 0.54, "rev-vdW-DF2": 0.31, "RPBE": 0.4}], "agreement": {"margin": 0.03, "all methods but RPBE": {"on_each_member's_sign": {"agree": 13, "disagree": 0}, "on_each_pair's_order": {"agree": 74, "disagree": 1, "too_close_to_tell": 3}}, "all methods": {"on_each_member's_sign": {"agree": 13, "disagree": 0}, "on_each_pair's_order": {"agree": 74, "disagree": 2, "too_close_to_tell": 2}}, "HSE06-D3(BJ) against r²SCAN+rVV10": {"on_each_member's_sign": {"agree": 13, "disagree": 0}, "on_each_pair's_order": {"agree": 75, "disagree": 0, "too_close_to_tell": 3}, "mean_difference": 0.152, "mean_absolute_difference_as_percent_of_the_mean_size": 15.1, "mean_absolute_difference_in_changes_between_members_as_percent_of_their_mean_size": 11.0}, "rev-vdW-DF2 against r²SCAN+rVV10": {"on_each_member's_sign": {"agree": 13, "disagree": 0}, "on_each_pair's_order": {"agree": 74, "disagree": 1, "too_close_to_tell": 3}, "mean_difference": -0.119, "mean_absolute_difference_as_percent_of_the_mean_size": 11.8, "mean_absolute_difference_in_changes_between_members_as_percent_of_their_mean_size": 11.9}, "RPBE against r²SCAN+rVV10": {"on_each_member's_sign": {"agree": 13, "disagree": 0}, "on_each_pair's_order": {"agree": 76, "disagree": 0, "too_close_to_tell": 2}, "mean_difference": -0.0462, "mean_absolute_difference_as_percent_of_the_mean_size": 4.9, "mean_absolute_difference_in_changes_between_members_as_percent_of_their_mean_size": 6.7}}}, {"quantity": "the reaction energy, in eV", "methods_and_checks": ["Plane-wave PAW DFT on slabs in the DFT code, with no zero-point terms. A learned potential proposed the structures, r²SCAN+rVV10 converged them, and any other method is a single point on those. This sort of step missed our check against measurements. Against a barrier that we estimated from the measured lifetime of SiH₃ on Si(001) and an assumed prefactor, with zero-point terms added and the lowest of our mechanisms, r²SCAN+rVV10 was 0.34 eV too low (36% of its size). On the same structures the error was 0.34 eV (37%) in HSE06-D3(BJ), 0.53 eV (56%) in rev-vdW-DF2, 0.40 eV (43%) in RPBE. RPBE has no dispersion term, so can put a state that dispersion binds, as it does a large adsorbed molecule, far too high. The methods' agreement is therefore also counted without it."], "members": [{"member": "AsH* → As* + H*", "r²SCAN+rVV10": -0.13, "HSE06-D3(BJ)": 0.02, "rev-vdW-DF2": -0.07, "RPBE": -0.08}, {"member": "BCl* → B* + Cl*", "note": "Its own record lists a doubt.", "r²SCAN+rVV10": 0.45, "HSE06-D3(BJ)": 0.47, "rev-vdW-DF2": 0.39, "RPBE": 0.48}, {"member": "BH* → B* + H*", "note": "Its own record lists a doubt.", "r²SCAN+rVV10": 0.6, "HSE06-D3(BJ)": 0.68, "rev-vdW-DF2": 0.57, "RPBE": 0.61}, {"member": "CH₂* → CH* + H*", "note": "Its own record lists a doubt.", "r²SCAN+rVV10": 0.44, "HSE06-D3(BJ)": 0.55, "rev-vdW-DF2": 0.41, "RPBE": 0.54}, {"member": "GaCH₃* → Ga* + CH₃*", "note": "Its own record lists a doubt. ", "r²SCAN+rVV10": -1.05, "HSE06-D3(BJ)": -1.16, "rev-vdW-DF2": -1.27, "RPBE": -0.98}, {"member": "GeH₂* → GeH* + H*", "note": "Its own record lists a doubt.", "r²SCAN+rVV10": -0.36, "HSE06-D3(BJ)": -0.24, "rev-vdW-DF2": -0.33, "RPBE": -0.27}, {"member": "NH* → N* + H*", "note": "Its own record lists a doubt.", "r²SCAN+rVV10": -0.22, "HSE06-D3(BJ)": -0.05, "rev-vdW-DF2": -0.25, "RPBE": -0.15}, {"member": "PH* → P* + H*", "r²SCAN+rVV10": 0.03, "HSE06-D3(BJ)": 0.2, "rev-vdW-DF2": 0.09, "RPBE": 0.09}, {"member": "SbH* → Sb* + H*", "note": "Its own record lists a doubt.", "r²SCAN+rVV10": -0.52, "HSE06-D3(BJ)": -0.4, "rev-vdW-DF2": -0.28, "RPBE": -0.33}, {"member": "SiCl₂* → SiCl* + Cl*", "note": "Its own record lists a doubt.", "r²SCAN+rVV10": -0.06, "HSE06-D3(BJ)": 0.04, "rev-vdW-DF2": -0.13, "RPBE": -0.13}, {"member": "SiHCl* → SiCl* + H*", "r²SCAN+rVV10": 0.08, "HSE06-D3(BJ)": 0.22, "rev-vdW-DF2": 0.02, "RPBE": 0.18}, {"member": "SiHCl* → SiH* + Cl*", "note": "Its own record lists a doubt.", "r²SCAN+rVV10": 0.01, "HSE06-D3(BJ)": 0.1, "rev-vdW-DF2": -0.05, "RPBE": 0.05}, {"member": "SiH₂* → SiH* + H*", "note": "Its own record lists a doubt.", "r²SCAN+rVV10": 0.08, "HSE06-D3(BJ)": 0.17, "rev-vdW-DF2": 0.16, "RPBE": 0.21}, {"member": "SnH₂* → SnH* + H*", "note": "Its own record lists a doubt.", "r²SCAN+rVV10": -0.72, "HSE06-D3(BJ)": -0.59, "rev-vdW-DF2": -0.73, "RPBE": -0.67}], "agreement": {"margin": 0.03, "all methods but RPBE": {"on_each_member's_sign": {"agree": 9, "disagree": 2, "too_close_to_tell": 3}, "on_each_pair's_order": {"agree": 82, "disagree": 4, "too_close_to_tell": 5}}, "all methods": {"on_each_member's_sign": {"agree": 9, "disagree": 2, "too_close_to_tell": 3}, "on_each_pair's_order": {"agree": 81, "disagree": 4, "too_close_to_tell": 6}}, "HSE06-D3(BJ) against r²SCAN+rVV10": {"on_each_member's_sign": {"agree": 10, "disagree": 1, "too_close_to_tell": 3}, "on_each_pair's_order": {"agree": 85, "disagree": 0, "too_close_to_tell": 6}, "mean_difference": 0.0986, "mean_absolute_difference_as_percent_of_the_mean_size": 33.7, "mean_absolute_difference_in_changes_between_members_as_percent_of_their_mean_size": 13.6}, "rev-vdW-DF2 against r²SCAN+rVV10": {"on_each_member's_sign": {"agree": 11, "disagree": 0, "too_close_to_tell": 3}, "on_each_pair's_order": {"agree": 83, "disagree": 3, "too_close_to_tell": 5}, "mean_difference": -0.00714, "mean_absolute_difference_as_percent_of_the_mean_size": 21.9, "mean_absolute_difference_in_changes_between_members_as_percent_of_their_mean_size": 20.9}, "RPBE against r²SCAN+rVV10": {"on_each_member's_sign": {"agree": 12, "disagree": 0, "too_close_to_tell": 2}, "on_each_pair's_order": {"agree": 86, "disagree": 1, "too_close_to_tell": 4}, "mean_difference": 0.0657, "mean_absolute_difference_as_percent_of_the_mean_size": 22.3, "mean_absolute_difference_in_changes_between_members_as_percent_of_their_mean_size": 12.5}}}]}